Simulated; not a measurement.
{"formula": "Hf3FeAl3Ge2", "space_group": "P-62m", "property": "orbital make-up of the electronic states", "method": {"name": "r²SCAN, with Löwdin's projections of the states", "program": "our DFT code", "known_error": "In our tests on 61 crystals, our DFT code and VASP agreed within 0.05 eV on a centre and 1 point on a share nine times in ten, but another choice of orbitals often changes a share by 10 to 60% of itself, and typically moves a centre by 0.1 eV, or by 0.3 for an early metal's d and 0.7 for a metal's p."}, "notes": ["Our DFT code projects the states on free atoms' orbitals, made orthogonal by Löwdin's method, and our own script averages over energy, so counts and shares are approximate.", "A shell's centre is the mean energy of the middle 80% of its filled states, over all its element's atoms, and its marks are the means around their 10% and 90% points. Its count includes its share of the bonds, so a formally empty shell has one too.", "Energies are from the Fermi level, and states are counted down to −12 eV, or −17 for Hf 5d, Al 3p, Ge 4s and Ge 4p. A shell may have gaps between its marks, so its centre is a mean and needn't be a level. Weight in a distant band can pull a mark far out, and the centre too.", "Densities of states are of both spins, and are converged to about 5%, except beside narrow peaks and in dips. Those at the Fermi level are averaged over about 0.1 eV, so beside a steep edge they take in its tail.", "The rest of the states lies in shells that aren't named, such as most elements' outer s, or in no orbital, as between the atoms. Most metals' empty p shells aren't projected on, so their neighbours' counts and shares take in part of that weight.", "These states are calculated without spin–orbit coupling, which would split Hf 5d.", "The remaining notes are on the crystal's structure and ground state.", "r²SCAN puts the magnetic metals Cr, Fe and Co too low in energy beside many of their compounds, so one that has been made can seem unstable, most of all where that element is among its competing phases.", "r²SCAN can give a metal moments that are too large, or that the real one lacks, and can choose the wrong order."], "caution": "The crystal's structure or ground state is in some doubt; see the notes after the results.", "values": {"filled_shells": {"Hf 5d": {"electrons_per_atom": 3.2, "centre_eV": -2.92, "lower_mark_eV": -7.2, "upper_mark_eV": -0.6}, "Fe 3d": {"electrons_per_atom": 7.0, "centre_eV": -2.01, "lower_mark_eV": -3.5, "upper_mark_eV": -0.9}, "Al 3p": {"electrons_per_atom": 2.2, "centre_eV": -4.32, "lower_mark_eV": -9.4, "upper_mark_eV": -1.4}, "Ge 4s": {"electrons_per_atom": 1.2, "centre_eV": -10.08, "lower_mark_eV": -11.6, "upper_mark_eV": -5.4}, "Ge 4p": {"electrons_per_atom": 3.1, "centre_eV": -4.12, "lower_mark_eV": -7.1, "upper_mark_eV": -1.9}}, "states_at_the_fermi_level_per_eV_per_atom": 0.53, "mean_states_per_eV_per_atom_in_ranges_from_the_fermi_level": {"−1.5 to 0 eV": 0.45, "−0.3 to 0 eV": 0.41, "0 to 0.3 eV": 0.56, "0 to 1.5 eV": 0.53}, "shares_at_the_fermi_level_percent": {"Hf 5d": 56, "Fe 3d": 21, "Al 3p": 11, "Ge 4p": 4, "the rest": 9}, "states_at_the_fermi_level_per_eV_per_atom_of_its_element": {"Hf 5d": 0.88, "Fe 3d": 0.99, "Al 3p": 0.17, "Ge 4s": 0.011, "Ge 4p": 0.09}}, "structure": {"cell": {"a": 6.621, "c": 3.914}, "sites": [["Hf", "3f", 0.3933, 0, 0], ["Fe", "1a", 0, 0, 0], ["Al", "3g", 0.7675, 0, 0.5], ["Ge", "2d", "1/3", "2/3", 0.5]], "relaxed_in": "r²SCAN", "starting_structure": "a calculated one from the Alexandria database"}, "ground_state": {"method": "r²SCAN", "program": "our DFT code", "energy_above_hull_meV_per_atom": 38, "magnetic_order": "antiferromagnetic", "kind_of_order_is_decided_in_this_method": false}, "notes_on_the_results": {"notes": ["Within 1.5 eV of the Fermi level the density of states, per eV and atom and averaged over about 0.1 eV, is highest (1.01) at −1.35 eV. Within 1.5 eV of the Fermi level it is lowest (0.20) at −0.90 eV.", "The remaining notes are on the crystal's structure and ground state.", "The magnetic order is undecided, since the lowest states are too close to rank with confidence."]}, "run_times": {"this_property": ["Our DFT code, r²SCAN single point with density of states (36 atoms, 108 k-points, 720-point k-mesh for the density of states, spin-polarised): 6.1 min on 16 vCPUs (AMD EPYC)."]}}